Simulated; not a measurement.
{"formula": "ZrCo2Ni", "space_group": "P4/mmm", "property": "magnetocrystalline anisotropy and orbital moments", "method": {"name": "r²SCAN with spin–orbit coupling, in the projected form, by second variation, summed by tetrahedra, without the spins' canting", "program": "dft", "known_error": "On 20 ferromagnetic metals in our tests, given their measured structures and orders, it had the measured easy direction for 16 and the anisotropy constant within a factor of two for 10, but another order can reverse its sign. r²SCAN has no unique form for spins that can tilt. On 60 random magnets with small cells, in the DFT code but with smearing, older PAW data and coarser k-meshes, the spin–orbit part in its multicollinear form, which we trust less, differed from the projected form's by a median of 21%, and had the other sign for 6."}, "notes": ["The anisotropy field is 2K/M, the magnetic hardness is √(K/μ₀M²), and the bound on the energy product is for a coercivity as large as that field.", "The anisotropy is for 0 K, and includes the dipolar energy. We haven't tested the orbital moments against measurements.", "The remaining notes are on the crystal's structure and ground state.", "r²SCAN puts the magnetic metals Cr, Fe and Co too low in energy beside many of their compounds, so one that has been made can seem unstable, most of all where that element is among its competing phases.", "r²SCAN can give a metal moments that are too large, or that the real one lacks, and can choose the wrong order."], "structure": {"cell": {"a": 3.674, "c": 3.857}, "sites": [["Zr", "1a", 0, 0, 0], ["Co", "2e", 0, 0.5, 0.5], ["Ni", "1c", 0.5, 0.5, 0]], "relaxed_in": "r²SCAN", "starting_structure": "a calculated one from the Alexandria database"}, "values": {"anisotropy_constant_MJ_per_m3": 1.43, "anisotropy_energy_meV_per_magnetic_atom": 0.23, "easy_axis": "c", "direction_is_clear_of_the_k_point_error": true, "anisotropy_field_T": 8.9, "magnetic_hardness_parameter": 3.31, "bound_on_the_energy_product_kJ_per_m3": 33, "spin_magnetisation_T": 0.4, "orbital_moments_μB": {"spins along c": {"Zr": 0.0, "Co": 0.066, "Ni": 0.007}, "spins along a": {"Zr": -0.009, "Co": 0.054, "Ni": 0.007}}}, "ground_state": {"method": "r²SCAN", "program": "dft", "energy_above_hull_meV_per_atom": 125, "magnetic_order": "ferromagnetic"}, "notes_on_the_results": {"notes": ["Spin–orbit coupling is added to the collinear state by second variation. In r²SCAN the spin moments within atomic spheres are Zr −0.27, Co 1.31, Ni −0.07 μB.", "The easy axis is c. Spins at right angles to it, along a, cost 0.232 meV per magnetic atom more, so K = 1.43 MJ/m³, to within about 0.08 from the k-points and how they are summed.", "In meV per magnetic atom, the energy along a less that along c is made of +0.226 from spin–orbit coupling in second variation with smearing, +0.024 from removing the smearing and −0.018 from the dipolar fields between the atoms (without a sample's shape). Half the change in each element's spin–orbit energy is Zr +0.025, Co +0.169, Ni +0.028. That splits what two elements cause together equally between them, and would add up to the first part if second order were exact.", "Orbital moments are means over a site's atoms, projected on orthogonalised (Löwdin) atomic orbitals, in second variation, and positive where parallel to the atom's spin.", "The dipolar part is summed over the spin density of the run without spin–orbit coupling. It leaves out each atom's field on itself, taking an atom to be all the points that lie nearest to it.", "In its projected form, r²SCAN sees the spin density only along the direction that is being tested, so a tilt of the spins away from that direction has no exchange field. Symmetry lets the spins cant when they lie along some of these directions. The projected form leaves out the energy of that canting, which can exceed the whole anisotropy, and reverse its sign.", "The finest k-mesh has 5,488 points. The directions' energies are summed on it by tetrahedra, which have no smearing but converge more slowly with the k-mesh. The density, the spin and orbital moments and the elements' shares have a Gaussian smearing of 0.1 eV. The PAW data and the cutoff, of 561 eV, are the defaults of the DFT code."]}, "run_times": {"this_property": ["r²SCAN single point (4 atoms, 686 k-points, spin-polarised): 8 s on 4 vCPUs (Intel Xeon).", "NumPy and SciPy, dipolar sum over the spin density: 1 s on 4 vCPUs (Intel Xeon).", "r²SCAN single point with force-theorem magnetic anisotropy, continued from the converged state (4 atoms, 686 k-points, 5,488-point k-mesh for the non-self-consistent bands, spin-polarised): 67 s on 4 vCPUs (Intel Xeon).", "Together these used 5.1 vCPU-minutes."]}}